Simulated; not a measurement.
{"formula": "CoTiF6", "space_group": "C2/m", "property": "phonon spectrum", "method": {"name": "harmonic phonons by finite displacements in r²SCAN+U", "program": "Our DFT code for the forces and phonopy 4.13 for the interpolation, with our own scripts for the force constants and sums", "known_error": "In our tests of r²SCAN, 11 of 136 crystals with a measured structure had an imaginary mode, and in 7 crystals whose lowest mode was at 20i to 73i cm⁻¹, VASP's lay within 9 cm⁻¹ of it."}, "notes": ["The force constants are from frozen waves at 6 distinct wavevectors, on a superlattice that is at least 10 Å across.", "The LO–TO splitting is from Born charges and ε∞ found by perturbation theory in our DFT code with PBEsol+U, on the crystal as relaxed in PBEsol+U, with a U of 3.32 eV on Co, so the longitudinal modes and the highest frequency are less sure than the rest.", "The optical frequencies at Γ are without the shift of the longitudinal modes.", "The zone's boundary is listed only where a wave doubles the cell.", "The dispersion's lines are in the reciprocal axes of the conventional cell, and run from Γ up to the wave that doubles the primitive cell. A point with * is interpolated, which is least sure for the lowest branches, and can make a real mode imaginary. At ζ = 0 the longitudinal modes have their shift for that direction.", "A negative frequency is an imaginary one.", "Wavevectors q are in the reciprocal axes of the conventional cell.", "The remaining notes are on the crystal's structure and ground state.", "In our tests on five chlorides and bromides, the gap in r²SCAN with a U was up to 1.5 eV too narrow. We have tested no fluoride, whose gap may be several eV too narrow.", "r²SCAN+U can choose the wrong magnetic order, or give one to a crystal that really has none."], "caution": "Some of these results are doubtful; see the notes after them.", "structure": {"cell": {"a": 9.148, "b": 5.543, "c": 5.275, "beta": 124.35}, "sites": [["Co", "2a", 0, 0, 0], ["Ti", "2d", 0, 0.5, 0.5], ["F", "4i", 0.2616, 0, 0.1667], ["F", "8j", 0.0492, 0.2611, 0.3074]], "relaxed_in": "r²SCAN+U (U = 2.3 eV on Co and 1.4 eV on Ti)", "starting_structure": "a calculated one from the Alexandria database"}, "values": {"has_imaginary_modes": true, "most_imaginary_frequency_cm-1": -39, "most_imaginary_at": "q = (1, 0, 0)", "highest_frequency_cm-1": 719, "optical_frequencies_at_gamma_cm-1": [-36, 95, 147, 158, 159, 176, 196, 221, 223, 273, 284, 296, 341, 345, 350, 469, 474, 541, 549, 553, 657], "highest_longitudinal_frequency_at_gamma_cm-1": 719, "frequencies_at_zone_boundary_cm-1": {"q = (1, 0, 0)": [-39, 62, 69, 114, 135, 156, 160, 167, 182, 190, 211, 219, 245, 263, 281, 352, 358, 378, 472, 561, 568, 583, 583, 641], "q = (1/2, 1/2, 1/2)": [62, 74, 110, 114, 124, 148, 148, 158, 173, 194, 220, 228, 241, 255, 295, 346, 360, 373, 469, 554, 558, 585, 593, 636], "q = (1, 0, 1/2)": [68, 104, 107, 111, 116, 148, 159, 192, 196, 206, 242, 246, 267, 274, 292, 309, 314, 338, 506, 511, 512, 522, 650, 708], "q = (0, 0, 1/2)": [74, 89, 91, 111, 135, 139, 160, 189, 194, 198, 216, 258, 265, 291, 296, 302, 319, 338, 502, 512, 512, 517, 652, 708], "q = (1/2, 1/2, 0)": [82, 93, 109, 114, 116, 139, 178, 182, 195, 205, 221, 239, 271, 296, 297, 305, 311, 333, 503, 510, 510, 517, 653, 715]}, "dispersion_cm-1": {"(ζ, 0, 0)": {"ζ = 0": [-36, 0, 0, 0, 95, 147, 159, 162, 176, 201, 223, 252, 273, 284, 296, 342, 345, 359, 469, 474, 549, 553, 657, 707], "ζ = 1/4*": [-37, 31, 38, 66, 100, 147, 159, 168, 179, 202, 222, 252, 274, 280, 297, 329, 349, 358, 473, 478, 552, 556, 656, 699], "ζ = 1/2*": [-38, 54, 62, 109, 116, 148, 159, 184, 185, 199, 220, 231, 269, 275, 293, 318, 355, 364, 473, 502, 557, 561, 650, 676], "ζ = 3/4*": [-39, 62, 69, 129, 132, 144, 162, 178, 189, 192, 205, 218, 254, 270, 281, 344, 357, 371, 472, 537, 562, 566, 626, 650], "ζ = 1": [-39, 62, 69, 114, 135, 156, 160, 167, 182, 190, 211, 219, 245, 263, 281, 352, 358, 378, 472, 561, 568, 583, 583, 641]}, "(0, ζ, 0)": {"ζ = 0": [-36, 0, 0, 0, 95, 147, 158, 159, 178, 196, 221, 269, 273, 284, 296, 341, 346, 350, 469, 474, 541, 549, 657, 719], "ζ = 1/4*": [33, 49, 59, 80, 106, 152, 152, 169, 179, 201, 217, 256, 281, 286, 294, 323, 329, 350, 473, 485, 535, 547, 656, 714], "ζ = 1/2*": [72, 77, 96, 117, 127, 149, 151, 179, 198, 200, 215, 227, 275, 277, 290, 307, 323, 357, 486, 505, 516, 559, 649, 692], "ζ = 3/4*": [44, 84, 101, 113, 128, 151, 158, 169, 188, 200, 208, 219, 255, 266, 279, 337, 348, 368, 484, 517, 546, 574, 634, 652], "ζ = 1": [-39, 62, 69, 114, 135, 156, 160, 167, 182, 190, 211, 219, 245, 263, 281, 352, 358, 378, 472, 561, 568, 583, 583, 641]}, "(0, 0, ζ)": {"ζ = 0": [-36, 0, 0, 0, 95, 147, 158, 159, 176, 199, 223, 258, 273, 284, 296, 345, 348, 351, 469, 474, 543, 553, 657, 712], "ζ = 1/8*": [-23, 35, 36, 42, 100, 144, 157, 167, 176, 197, 224, 259, 272, 282, 296, 340, 343, 349, 473, 477, 540, 549, 657, 711], "ζ = 1/4*": [41, 65, 66, 77, 116, 147, 151, 177, 182, 193, 227, 260, 269, 278, 298, 328, 332, 344, 483, 486, 533, 540, 656, 710], "ζ = 3/8*": [65, 82, 85, 102, 131, 143, 156, 184, 189, 194, 224, 259, 266, 280, 301, 311, 323, 340, 495, 499, 523, 526, 653, 709], "ζ = 1/2": [74, 89, 91, 111, 135, 139, 160, 189, 194, 198, 216, 258, 265, 291, 296, 302, 319, 338, 502, 512, 512, 517, 652, 708]}}, "density_of_states": {"bin_width_cm-1": 40, "percent_of_modes": [1, 5, 11, 10, 11, 10, 9, 7, 8, 2, 0, 2, 6, 7, 2, 1, 5, 2], "percent_imaginary": 0.3}, "mean_frequency_cm-1": null, "zero_point_energy_meV_per_atom": null, "vibrational_entropy_J_per_K_mol_atoms": null, "isochoric_heat_capacity_J_per_K_mol_atoms": null}, "ground_state": {"method": "r²SCAN+U", "program": "our DFT code", "energy_above_hull_meV_per_atom": 0, "magnetic_order": "antiferromagnetic"}, "notes_on_the_results": {"notes": ["There are imaginary modes at 2 of the 6 wavevectors that were calculated. The lowest calculated mode is 39i cm⁻¹ at the zone-boundary point q = (1, 0, 0). It has 100% of its kinetic energy on F. F moves furthest. So the crystal would distort at 0 K, unless zero-point motion prevents it. Heat can make such a structure stable, which harmonic phonons can't show.", "The sums over the modes don't count as values, since they need every mode to be real. With every imaginary mode, which is 0.3% of all, taken as a real one of the same size, the sums over the zone give a mean frequency of 293 cm⁻¹, a zero-point energy of 54.5 meV per atom, and at 298 K an entropy of 24.1 and a heat capacity of 20.6 J/(K·mol of atoms). The lowest gap in the spectrum runs from 378 to 469 cm⁻¹.", "The forces are those of its calculated antiferromagnetic order at 0 K."]}, "run_times": {"this_property": ["Our DFT code, r²SCAN+U single point, 69 runs (spin-polarised): from 13 s (16 atoms, 96 k-points) to 1.7 min (32 atoms, 48 k-points) on 16 vCPUs (AMD EPYC), summing to 62 min.", "Our DFT code, PBEsol+U single point, 4 runs (16 atoms, spin-polarised): from 8 s (24 k-points, light settings) to 16 s (48 k-points) on 4 vCPUs (AMD EPYC), summing to 46 s.", "Our DFT code, PBEsol+U single point (16 atoms, 196 k-points, spin-polarised): 15 s on 16 vCPUs (AMD EPYC).", "Our DFT code, PBEsol+U search for the lowest filling of the orbitals, 2 runs (16 atoms, 15 k-points, spin-polarised, light settings): 5 to 77 s each on 4 vCPUs (AMD EPYC).", "Our DFT code, PBEsol+U relaxation (16 atoms, 48 k-points, spin-polarised, 6 steps): 15 s on 16 vCPUs (AMD EPYC).", "Our DFT code, PBEsol+U single point with band energies, 2 runs (16 atoms, 196 k-points, spin-polarised): 12 s (bands at 15 k-points) and 18 s (bands at 79 k-points) on 16 vCPUs (AMD EPYC).", "Our DFT code, PBEsol+U DFPT permittivity and Born charges with their ground state (16 atoms, 64 k-points, further k-points of its own for the field's response, spin-polarised): 88 s on 16 vCPUs (AMD EPYC).", "phonopy, phonon spectrum and thermal properties from given force constants (8 atoms): 3 s on 4 vCPUs (Intel Xeon).", "phonopy, phonon density of states from given force constants (8 atoms): 2 s on 4 vCPUs (Intel Xeon).", "phonopy, phonon dispersion from given force constants (8 atoms): 2 s on 4 vCPUs (Intel Xeon).", "Together these used 17 vCPU-hours."]}}